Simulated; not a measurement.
{"step": "CH2CH* → C2H2* + H*", "covered_by": "Al*, 16 in the cell, or 15.8 a nm²", "face": "RhAl(110)", "about": "Part of a network of reactions for the thermal atomic layer deposition of RhAl on itself. The slab was cut from the crystal at rev-vdW-DF2's lattice (a = 2.990 Å), and is 6.4 Å thick, with its lowest 50% of atoms held and Al and Rh outermost. In rev-vdW-DF2 it had the lowest surface energy of 8 endings of 5 low-index faces that aren't polar, each in its smallest cell, at chemical potentials midway between those of the film's equilibria with its two neighbouring solids. In rev-vdW-DF2's tests of this slab with Cl, CO and an adatom, a finer k-mesh than the energies' moved an energy of adsorption by up to 0.04 eV (2.3%), a wider cell (where the site was the same) by 0.009 eV (0.5%), and more held layers by 0.06 eV (3.7%), where the percentages are of those energies' mean size.", "method": "Plane-wave PAW DFT in our DFT code. rev-vdW-DF2 made the structures and vibrations, from starts that learned potentials proposed, and r²SCAN+rVV10, optB88-vdW and RPBE are single points on those structures. optB88-vdW is close kin to rev-vdW-DF2, so their agreement shows little. RPBE has no dispersion, so it binds large fragments too weakly, to the slab and to each other. A star marks what is adsorbed. Energies are electronic, with no zero-point energy unless they say so. PET-MAD ran with D3 dispersion. The slab is Al32Rh32, with its lowest 32 atoms held, in a cell of 1.01 nm² by 25 Å, with a dipole correction. Its k-mesh is 2×2 shifted for structures and 3×3 for energies, which are extrapolated from a Gaussian smearing of 0.2 eV. Each energy had a search for lower electronic states. rev-vdW-DF2's also tested for a magnet, and the other methods have spin only where it found one. In a bond or a structure the slab's atoms are marked (s) and the layer's (l), and z is from the slab's highest atom under the layer alone. Atoms count as bonded within 1.22 times the sum of their covalent radii plus 0.1 Å, and hollows of different stacking aren't told apart. Wavenumbers are with the slab held still, so by the reduced mass the stretch of a bond to one of its atoms is too low, by up to about half where that atom is much the lighter. The layer is held still too, so the stretch of a heavy atom's bond to one of its light atoms can be several times too low. The layer serves as the surface. Its atoms stay near their places in the lowest arrangement found in which all touch the slab, and none of the slab's moves by over about 1.8 Å. Each energy is taken against that layer alone. Whatever the equation names is added to the whole layer. Whether such a layer would form, or last at a process's temperature, isn't tested here. Each reactant and product is at its lowest found, in a cell of its own with the whole layer.", "the_layer_alone_in_rev-vdW-DF2": {"copies_by_their_bonds": {"Al to 1 Al and 1 Rh": 4, "Al to 1 Al and 2 Rh": 4, "Al to 2 Al and 1 Rh": 4, "Al to 2 Al": 2, "Al to 2 Al and 2 Rh": 2}, "contacts_of_bonding_length_between_copies": {"Al–Al": 48}}, "search": "The learned potential PET-MAD began 18 scans and 40 guesses with the bonds half made, and refined the lowest. DFT tried 3 of its lowest paths, and a lower one may exist. Moves between sites are taken to be faster than the step.", "known_errors": ["Against 15 barriers of small molecules on Ru, Rh, Ir and NiAl, derived from measurements (three are those of functionals that match molecular beams, one of them RPBE), the mean absolute error was 0.41 eV (46% of the mean size) in rev-vdW-DF2, 0.50 (55%) in r²SCAN+rVV10, 0.35 (39%) in optB88-vdW and 0.16 (18%) in RPBE. On average rev-vdW-DF2 put the 7 from the gas 0.56 eV (77%) too low, the 5 splittings on the surface 0.29 eV (31%) too low and the 3 recombinations 0.28 eV (22%) too high. In rev-vdW-DF2, 29 differences between them of over 0.2 eV (0.87 on average) were 58% off, and 86% had the right sign. So rev-vdW-DF2 missed our pass mark (0.2 eV and 25%, with differences under 50% off and 85% right in sign). RPBE met it. Trends between faces are barely tested. No measured case had a halogen, a precursor or a large ligand, or was on Mo or a silicide.", "That check is of clean faces. Among spectators only two values were checked, water's binding among O on Ru and CO's barrier to burning among O on Rh (with 0.44 of a layer, against the measured 0.5), and the mean absolute error was 0.18 eV (20% of the mean size) in rev-vdW-DF2, 0.33 (37%) in r²SCAN+rVV10, 0.18 (21%) in optB88-vdW and 0.27 (30%) in RPBE. These are too few for a pass.", "A lower arrangement may exist. A fragment that is no step's reactant has seldom had such a start.", "Of 161 random states and tops on covered faces, a search twice as long from another seed found one lower by over 0.1 eV for 29 (18%), by 1.12 eV at most, and only a higher one for 25. It found one for 1 of the 2 that had none.", "In 14 random cases with no spin in the narrower cells, VASP's r²SCAN+rVV10 gave the saddles' heights over their two ends within 0.008 eV of this program's on average (1.0% of their mean size), and 0.04 eV at worst."], "outcome": "The top is a saddle that was converged on DFT's forces, with a negative curvature along its mode. DFT relaxations from its two sides gave the structures before and after it. Those could stop at 0.05 eV/Å, so either may be a shelf and no true minimum.", "top_above_the_reactants_eV": {"covered": {"rev-vdW-DF2": 0.94, "r²SCAN+rVV10": 0.9, "optB88-vdW": 0.96, "RPBE": 1.11, "range": "0.21 eV, 21% of their mean size (0.06 eV without RPBE)"}, "clean": {"rev-vdW-DF2": 0.69, "r²SCAN+rVV10": 0.7, "optB88-vdW": 0.71, "RPBE": 0.8}}, "top_above_the_products_eV": {"covered": {"rev-vdW-DF2": 0.7, "r²SCAN+rVV10": 0.61, "optB88-vdW": 0.79, "RPBE": 0.57, "range": "0.22 eV, 33% of their mean size (0.18 eV without RPBE)"}, "clean": {"rev-vdW-DF2": 1.08, "r²SCAN+rVV10": 1.22, "optB88-vdW": 1.05, "RPBE": 1.08}}, "reaction_energy_eV": {"covered": {"rev-vdW-DF2": 0.24, "r²SCAN+rVV10": 0.29, "optB88-vdW": 0.17, "RPBE": 0.54, "range": "0.37 eV, 119% of their mean size (0.12 eV without RPBE)", "signs": "agree"}, "clean": {"rev-vdW-DF2": -0.38, "r²SCAN+rVV10": -0.52, "optB88-vdW": -0.34, "RPBE": -0.27}}, "rise_of_the_top_from_the_clean_face_eV": {"rev-vdW-DF2": 0.39, "r²SCAN+rVV10": 0.53, "optB88-vdW": 0.19, "RPBE": 0.39, "range": "0.34 eV, 91% of their mean size (0.34 eV without RPBE)", "signs": "agree"}, "rates": {"about": "By transition-state theory, at kT/h over the highest in free energy of the top and the two sides, with no tunnelling, diffusion or count of equivalent paths. Where two fragments meet, a constant is per site, and is to be multiplied by both coverages. The adsorbate's atoms vibrate harmonically on a rigid slab, with imaginary modes and those under 50 cm⁻¹ raised to that, which understates the entropy of what is loosely bound. They leave out the layer's own vibrations and the entropy of its arrangements.", "°C": [200, 300, 400], "forward": {"rev-vdW-DF2_zero_point_change_to_the_top_eV": -0.16, "rev-vdW-DF2_prefactor_over_the_top_at_300_°C_per_s": "8.3e+12", "log10_rate_constant_per_s": {"rev-vdW-DF2": [4.5, 6.0, 7.1], "r²SCAN+rVV10": [5.0, 6.4, 7.4], "optB88-vdW": [4.3, 5.8, 6.9], "RPBE": [2.7, 4.6, 5.9], "range": [2.3, 1.8, 1.5], "range_without_RPBE": [0.7, 0.6, 0.5]}}, "backward": {"rev-vdW-DF2_zero_point_change_to_the_top_eV": -0.03, "rev-vdW-DF2_prefactor_over_the_top_at_300_°C_per_s": "5.1e+12", "log10_rate_constant_per_s": {"rev-vdW-DF2": [5.5, 6.8, 7.7], "r²SCAN+rVV10": [6.4, 7.5, 8.3], "optB88-vdW": [4.5, 6.0, 7.0], "RPBE": [6.9, 7.9, 8.7], "range": [2.4, 1.9, 1.7], "range_without_RPBE": [1.9, 1.5, 1.3]}}}, "in_rev-vdW-DF2": {"apart": {"CH2CH*": "C to 2 Al; C to 1 Al", "C2H2*": "C to 3 Al (×2)", "H*": "H to 1 Al"}, "along_the_path": {"before": {"eV_against_the_top_on_the_structures_mesh": -1.0, "parting_C3–H5_Å": 1.1, "bonded": "C to 2 Al; C to 1 Al"}, "top": {"eV_against_the_top_on_the_structures_mesh": 0.0, "parting_C3–H5_Å": 1.69, "bonded": "C to 2 Al; C to 1 Al; H to 1 Al"}, "after": {"eV_against_the_top_on_the_structures_mesh": -0.19, "parting_C3–H5_Å": 2.43, "bonded": "C to 2 Al; C to 1 Al; H to 2 Al"}}, "at_the_top": {"bonds_to_the_slab_Å": {"C1–Al(l)": [2.05, 2.07], "C3–Al(l)": [1.97], "H5–Al(l)": [1.7]}, "own_bonds_Å": {"C1–H2": 1.1, "C1–C3": 1.41, "C3–H4": 1.1}, "bader_charge_e": "not given, as its basins were doubtful", "work_function_eV": {"the_layer_alone": 4.21, "with_it": 4.02}, "wavenumbers_cm-1": "571i 248 280 357 446 529 602 701 860 1009 1126 1202 1352 2947 2978", "structure_Å": "C1 0.00 0.00 3.81; H2 0.83 -0.02 4.53; C3 -1.22 -0.60 4.19; H4 -1.33 -1.00 5.21; H5 -1.33 -2.14 3.49; Al(l) -0.29 1.56 2.51; Al(l) 0.68 -0.83 2.04; Al(l) -2.66 -0.28 2.89; Al(l) -1.38 -2.74 1.90"}}, "doubts": ["Some of these results are doubtful; see the notes after them."], "notes_on_the_results": {"doubts": ["CH2CH* moves distant atoms of the slab or the layer by up to 0.7 Å, so its energy may include a change of the face itself.", "C2H2* moves distant atoms of the slab or the layer by up to 0.69 Å, so its energy may include a change of the face itself.", "H* moves an atom of the slab or the layer by 0.92 Å, so it doesn't simply lie on the face as that was cut."]}, "run_times": ["a search for a fragment's layers with the learned potential PET-MAD (84 atoms): 952 s on 16 vCPUs (AMD EPYC).", "anneals by molecular dynamics, and relaxations with a learned potential, and not DFT (80 atoms): 127 s on one shared H100.", "relaxations with a learned potential, and not DFT (80 atoms): 1 s on one shared H100.", "rev-vdW-DF2 relaxation of a slab in our DFT code, 3 runs (80 atoms): 39 to 60 s each on 16 vCPUs (AMD EPYC).", "rev-vdW-DF2 single point on a slab in our DFT code, with a search for lower electronic states, 4 runs (80 to 85 atoms): 18 to 218 s each on 16 vCPUs (AMD EPYC).", "a search for a fragment's poses with the learned potential PET-MAD (85 atoms): 149 s on 16 vCPUs (Intel Xeon).", "a search for a step's saddles with the learned potential PET-MAD (85 atoms): 351 s on 16 vCPUs (AMD EPYC).", "rev-vdW-DF2 search for a saddle and its ends in our DFT code, with the learned potential PET-MAD choosing the steps (85 atoms): 730 s on 16 vCPUs (AMD EPYC).", "r²SCAN+rVV10 single point on a slab in our DFT code, with a search for lower electronic states, 2 runs (80 to 85 atoms): 91 to 117 s each on 16 vCPUs (AMD EPYC).", "optB88-vdW single point on a slab in our DFT code, with a search for lower electronic states, 2 runs (80 to 85 atoms): 34 to 45 s each on 16 vCPUs (AMD EPYC, Intel Xeon).", "RPBE single point on a slab in our DFT code, with a search for lower electronic states, 2 runs (80 to 85 atoms): 24 to 141 s each on 16 vCPUs (AMD EPYC, Intel Xeon).", "rev-vdW-DF2 force constants of an adsorbate by finite differences in our DFT code (85 atoms): 343 s on 16 vCPUs (AMD EPYC)."]}